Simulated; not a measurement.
{"formula": "Ti2NiIr2CuAl2", "space_group": "P-4m2", "property": "Mössbauer parameters", "of": {"nucleus": "193Ir"}, "method": {"name": "r²SCAN", "program": "dft", "known_error": "These runs use the DFT code's usual PAW data, as the ground state did."}, "notes": ["The hyperfine field rests on the calculated magnetic order, leaves out its orbital and dipolar parts, which can be as large, and isn't given as a value. It has hardly been tested at this nucleus, and may be several times off.", "Spin–orbit coupling is left out, which can move the gradients at and beside Ir. In our tests it moved some heavy elements' by next to nothing, and Bi's in Bi₂Se₃ by over half.", "The gradients are those of the magnetic state, whose order, uneven filling of the orbitals or slight distortion can give a site a gradient or an asymmetry that the structure's symmetry forbids."], "caution": "Some of these results are doubtful; see the notes after them.", "values": {"sites": {"Ir1": {"isomer_shift_mm_per_s": 1.44, "quadrupole_splitting_mm_per_s": -0.25, "Vzz_1e21_V_per_m2": -1.54, "asymmetry": 0.61, "Vzz_axis": "along c", "contact_hyperfine_field_T": null}, "Ir2": {"isomer_shift_mm_per_s": 1.43, "quadrupole_splitting_mm_per_s": 0.15, "Vzz_1e21_V_per_m2": 0.94, "asymmetry": 0.13, "Vzz_axis": "along c", "contact_hyperfine_field_T": null}}, "mean_isomer_shift_mm_per_s": 1.44}, "structure": {"cell": {"a": 4.263, "c": 6.045}, "sites": [["Ti", "2g", 0, 0.5, 0.2478], ["Ni", "1a", 0, 0, 0], ["Ir", "1b", 0.5, 0.5, 0], ["Ir", "1d", 0, 0, 0.5], ["Cu", "1c", 0.5, 0.5, 0.5], ["Al", "2g", 0, 0.5, 0.7507]], "relaxed_in": "r²SCAN", "starting_structure": "a calculated one from the Open Quantum Materials Database"}, "ground_state": {"method": "r²SCAN", "program": "dft", "energy_above_hull_meV_per_atom": 0, "magnetic_order": "antiferromagnetic"}, "notes_on_the_results": {"notes": ["The parameters are for atoms at rest. Velocities are for the γ ray of 73 keV. The splitting has the sign of eQVzz, for the ground level's tabulated quadrupole moment Q of +751 mb (Stone, IAEA, INDC(NDS)-0833, 2021). A site's number counts its element's sites in the structure's order.", "At Ir1, a coarser mesh of k-points changes the quadrupole splitting by 0.01 mm/s.", "At Ir1 the calculation gives a contact hyperfine field of zero.", "At Ir2 the calculation gives a contact hyperfine field of size 2.0 T.", "By Löwdin's projections in the DFT code, Ir1's d orbitals hold 8.09 electrons, and dxy + dx²−y² − (dxz + dyz)/2 − dz² is −0.03, with z along the axis of Vzz; Ir2's d orbitals hold 8.11 electrons, and dxy + dx²−y² − (dxz + dyz)/2 − dz² is +0.03, with z along the axis of Vzz. These counts move charge from anions to cations, so they compare only between sites with like neighbours, and to about 0.03 electron. A positive imbalance makes Vzz more positive, but uneven p orbitals, which aren't counted, often outweigh it.", "The isomer shift is against Ir metal, from the density at the nucleus by a straight line that is fitted to the measured shifts of 7 sites. So few sites make the known error itself unsure, and five of them are complex ions, which we calculated in salts of our own choice.", "The remaining notes are on the crystal's structure and ground state.", "Only some starts reach its moments, and DFT often gives such a metal moments that the real one lacks, so this one's may not be real."]}, "run_times": {"this_property": ["r²SCAN single point with electric field gradients (16 atoms, 864 k-points, spin-polarised): 1.9 min on 16 vCPUs (Intel Xeon).", "r²SCAN single point with electric field gradients on a coarser k-mesh as a check (16 atoms, 384 k-points, spin-polarised): 14 min on 4 vCPUs (Intel Xeon).", "r²SCAN single point (16 atoms, 384 k-points, spin-polarised): 50 s on 16 vCPUs (AMD EPYC).", "Together these used 1.7 vCPU-hours."]}}